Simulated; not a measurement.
{"formula": "Y4Co3Zn", "space_group": "Pmm2", "property": "magnetic ground state among collinear orders", "method": {"name": "r²SCAN", "program": "dft", "known_error": "On metals of V to Ni other than oxides and halides in our tests, it told rightly whether a magnet has a net moment or is an antiferromagnet in 82 of 96, made strong magnets' net moments 14% too large on average, and gave moments to 13 of 22 that have no magnetic order. Its competing phases and elements may have used any of our builds. Put on one zero, their energies agreed within 0.13 meV per atom in nine of ten, but about one magnetic run in fifty ended in another state."}, "notes": ["The moments are spins alone, and a site's is that within a sphere whose radius is about 0.4 of its atom's shortest bond.", "A label such as Y1 counts that element's sites, in the structure's order.", "r²SCAN puts the magnetic metals Cr, Fe and Co too low in energy beside many of their compounds, so one that has been made can seem unstable, most of all where that element is among its competing phases.", "Plain r²SCAN's moments in the antiferromagnetic metals that we tested were about right where the measured ones are large, but 1 to 2 μB too high where those are about 2 μB or less. Plain r²SCAN also gives moments, small or large, to many metals that have no magnetic order."], "caution": "Some of these results are doubtful; see the notes after them.", "values": {"magnetic_order": "antiferromagnetic", "kind_of_order_is_decided_in_this_method": true, "net_moment_μB_per_formula_unit": 0.0, "site_moments_μB": {"Y1": [0.19, -0.19], "Y2": [0.16, -0.16], "Y3": [0.12, -0.12], "Y4": [0.21, -0.21], "Co1": [1.45, -1.45], "Co2": [1.59, -1.59], "Co3": [1.45, -1.45], "Zn": [0.03, -0.03]}, "list_of_orders": [{"order": "the ground state's order (spins opposed in none of the Co1–Co3 pairs at 2.26 Å, none of the Co1–Co1 pairs at 3.97 Å, all of the Co2–Co3 pairs at 5.10 Å and none of the Co1–Co2 pairs at 6.06 Å)", "energy_meV_per_magnetic_atom": -11.8}, {"order": "spins opposed in none of the Co1–Co3 pairs at 2.26 Å, none of the Co1–Co1 pairs at 3.97 Å, none of the Co2–Co3 pairs at 5.10 Å and all of the Co1–Co2 pairs at 6.06 Å", "energy_meV_per_magnetic_atom": -4.8}, {"order": "spins opposed in none of the Co1–Co3 pairs at 2.26 Å, none of the Co1–Co1 pairs at 3.97 Å, all of the Co2–Co3 pairs at 5.10 Å and all of the Co1–Co2 pairs at 6.06 Å", "energy_meV_per_magnetic_atom": -0.5}, {"order": "parallel spins", "energy_meV_per_magnetic_atom": 0}]}, "structure": {"cell": {"a": 3.958, "b": 3.994, "c": 10.954}, "sites": [["Y", "1a", 0, 0, 0], ["Y", "1b", 0, 0.5, 0.5108], ["Y", "1c", 0.5, 0, 0.2975], ["Y", "1d", 0.5, 0.5, 0.7836], ["Co", "1a", 0, 0, 0.6981], ["Co", "1b", 0, 0.5, 0.2173], ["Co", "1c", 0.5, 0, 0.5977], ["Zn", "1d", 0.5, 0.5, 0.0807]], "relaxed_in": "r²SCAN", "starting_structure": "a calculated one from the Alexandria database"}, "ground_state": {"method": "r²SCAN", "program": "dft", "energy_above_hull_meV_per_atom": 66}, "notes_on_the_results": {"notes": ["By their coarse meshes of k-points, the list's energies can be several meV off.", "Spins are parallel out to 4.59 Å, and opposed in all of the Co2–Co3 pairs at 5.03 Å and in none of the Co1–Co1 pairs at 5.62 Å. The spins form (001) layers 1.1 to 5.7 Å apart, three up and three down.", "This is the lowest state found from 16 collinear starts. The list's distances and energies, per Co, are from rougher runs with fewer k-points, on the structure relaxed from parallel spins. With the two compared states relaxed and with the full k-points, this state lies 12.8 meV per Co below parallel spins. The list leaves out further states, from +13.7 up."]}}